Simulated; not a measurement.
{"formula": "CdAl4Sb4S", "space_group": "R3m", "property": "point defect", "of": {"defect": "S vacancy"}, "method": {"name": "HSE06 supercell at one k-point, with the atoms held where r²SCAN+rVV10 left them after a search in PBEsol, and corrected for its size", "program": "VASP 6.6.1, with our DFT code for the band gap and the permittivities, and pydefect 0.10.1 for the correction", "known_error": "Seven anion vacancies' levels were 0.5 eV from measured ones on average."}, "notes": ["Charges from +2 to 0 were calculated, in a supercell of 70 atoms whose images lie 11.4 Å apart. There, at one mean-value k-point, away from Γ, VASP relaxed seven defect structures with PBEsol, and then, with r²SCAN+rVV10, the best at each charge that the defect held. A relaxation stops, often at its first step in the second functional, once it is predicted to gain under 4 meV more in the first or 8 meV in the second, and that gain is counted. One that runs out of steps may have up to 50 meV left. The size correction (after Kumagai and Oba) uses a static permittivity of 11.3.", "The remaining notes are on the crystal's structure and ground state.", "Without spin–orbit coupling, a narrow gap in r²SCAN+rVV10 of a compound of Sb, Te, Hg or Tl can be too wide as well as too narrow.", "With spin–orbit coupling a gap in r²SCAN+rVV10 is usually too narrow, so it needn't be nearer the real one than the gap without."], "caution": "Some of these results are doubtful; see the notes after them.", "structure": {"cell": {"a": 4.325, "c": 52.529}, "sites": [["Cd", "3a", 0, 0, 0], ["Al", "3a", 0, 0, 0.1961], ["Al", "3a", 0, 0, 0.3936], ["Al", "3a", 0, 0, 0.5973], ["Al", "3a", 0, 0, 0.7948], ["Sb", "3a", 0, 0, 0.1452], ["Sb", "3a", 0, 0, 0.5465], ["Sb", "3a", 0, 0, 0.744], ["Sb", "3a", 0, 0, 0.9475], ["S", "3a", 0, 0, 0.3504]], "relaxed_in": "r²SCAN+rVV10", "starting_structure": "a calculated one, made by putting other elements into a structure from the Materials Project or the Crystallography Open Database and relaxing it with the learned potential PET-OMat"}, "values": {"host_band_gap_eV": 1.34, "stable_charges": null, "transition_levels": [{"charges": "+2/0", "above_valence_band_eV": 0.18, "below_conduction_band_eV": 1.16}]}, "ground_state": {"method": "r²SCAN+rVV10", "program": "our DFT code", "energy_above_hull_meV_per_atom": 16, "magnetic_order": "none"}, "notes_on_the_results": {"notes": ["VASP then ran HSE06 on three of the defect's structures and on the perfect cell, with the atoms held. Those are the states that were stable in r²SCAN or might become so, and the hybrid hasn't tested any other charge. The valence-band top is the perfect cell's highest level, moved by r²SCAN's step from its k-point to the true top, and the gap of 1.3 eV is HSE06's by our DFT code. These values leave out spin–orbit coupling, which narrows the ground state's gap by 0.20 eV.", "The study in r²SCAN has these doubts. A separate search, for the crystal's doping limits, found this defect lower, with a formation energy at the valence-band top of 2.60 eV at a charge of −1 and 3.67 eV at −2. So which charges are stable isn't settled, nor is any level or energy that this undercuts. The hybrid ran only on its structures, so a level beside a charge of −1 and −2 isn't settled here either.", "As the Fermi level rises through the gap, the defect's charge seems to go from +2 to 0. (+2/0) lies 0.18 eV above the valence-band top and 1.16 eV below the conduction-band bottom. It takes more than one electron at once (negative U), and there the charge +1 lies 0.25 eV higher. No negative state was found to be stable in the gap.", "Counting from the valence-band top, the study from r²SCAN+rVV10's energies, in the same gap, has no level in the gap.", "At a charge of +2, its nearest Al (at first 2.27 Å away) moves about 0.55 Å outwards, and its 3 nearest Cd (at first 2.65 Å away) move about 0.65 Å outwards. At a charge of 0, its nearest Al (at first 2.27 Å away) moves about 0.4 Å inwards, and its 3 nearest Cd (at first 2.65 Å away) move by up to 0.5 Å outwards and 0.8 Å inwards.", "No run was made at a negative charge, since the search stops where PBEsol shows no level of the defect's own for more electrons, so such a state isn't ruled out. That near the valence-band top, and at so high a charge, (+2/0) may not lie in the gap at all, given the error of the correction for the cell's size. Not every starting structure settled in the search for a distortion that traps an electron at a charge of +2, so a lower state at a charge of +1 may have been missed."]}, "run_times": {"this_property": ["Our DFT code, r²SCAN single point, 2 runs (10 atoms): 10 s (49 k-points) and 15 s (169 k-points) on 4 vCPUs (AMD EPYC).", "Our DFT code, r²SCAN single point with band energies, 2 runs (10 atoms, 49 k-points): 8 s (bands at 3 k-points) and 13 s (bands at 28 k-points) on 4 vCPUs (AMD EPYC).", "Our DFT code, HSE06 single point (10 atoms, 64 k-points): 55 s on 16 vCPUs (Intel Xeon).", "Our DFT code, r²SCAN single point with band energies (10 atoms, 100 k-points, bands at 4 k-points): 16 s on 4 vCPUs (Intel Xeon Platinum 8124M).", "Our DFT code, r²SCAN DFPT Γ-point phonons, permittivity and Born charges with their ground state (10 atoms, 100 k-points, 200-point k-mesh for the density and further k-points of its own for the field's response): 5.7 min on 4 vCPUs (Intel Xeon 6975P-C).", "pydefect, finite-size charge corrections, 11 runs: 2 to 4 s each on 4 vCPUs, summing to 26 s.", "Its runs, timed or not, include those on the perfect crystal, and the semilocal search for the defect's structures."]}}